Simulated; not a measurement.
{"formula": "PtInF7", "space_group": "P2_1/c", "property": "refractive index and optical absorption", "method": {"name": "r²SCAN by independent particles, moved to HSE06's gap, without excitons, local fields, phonons or spin–orbit coupling", "program": "dft", "known_error": "In our tests on 54 crystals with direct gaps over 1.2 eV, it missed the refractive index measured below the gap by 3% on average, while Abbe numbers were about a quarter too high, and absorption near the edge was often only half the measured."}, "notes": ["If p, d or f levels of Pt form a band edge, spin–orbit coupling mixes them, which can brighten a weak or forbidden transition, though not one that parity forbids, and can shrink the spread between polarisations.", "If this gap lies between the filled and the empty d levels of Pt, excitations within that shell can absorb light far below it.", "The onsets share the error of HSE06's gap. We have no test on such crystals, and in our tests on nine compounds of Pd, Pt or Ir without moments, none an oxide, fluoride or chloride, HSE06 missed the measured gap by 0.3 eV on average, either way.", "Coordinates of k are in the reciprocal axes of the conventional cell.", "The remaining notes are on the crystal's structure and ground state.", "In our tests on compounds of Rh, Ir, Pd, Pt or Au with oxygen or a halogen, the gap in r²SCAN was typically 30 to 50% narrower than HSE06's, which may itself be too wide.", "With spin–orbit coupling a gap in r²SCAN is usually too narrow, so it needn't be nearer the real one than the gap without."], "caution": "Some of these results are doubtful; see the notes after them.", "values": {"refractive_index_at_long_wavelengths": 1.7, "electronic_permittivity": 2.89, "refractive_index_at_589_nm": 1.73, "birefringence_at_long_wavelengths": 0.008, "birefringence_at_589_nm": 0.007, "abbe_number": 34, "onset_of_direct_absorption_at_1_per_μm_eV": 4.07, "onset_above_band_gap_eV": 0.26, "onset_of_direct_absorption_at_10_per_μm_eV": 5.01, "direct_absorption_at_589_nm_per_μm": 0, "efficiency_of_an_ideal_solar_cell_0.5_μm_thick_by_direct_absorption_percent": 0.0}, "structure": {"cell": {"a": 8.409, "b": 5.256, "c": 11.623, "beta": 116.78}, "sites": [["Pt", "4e", 0.2293, 0.2326, 0.4571], ["In", "4e", 0.316, 0.7309, 0.2385], ["F", "4e", 0.0285, 0.6921, 0.1347], ["F", "4e", 0.202, 0.0765, 0.0886], ["F", "4e", 0.2081, 0.5417, 0.3598], ["F", "4e", 0.2459, 0.5878, 0.0454], ["F", "4e", 0.241, 0.0484, 0.315], ["F", "4e", 0.4654, 0.1035, 0.7708], ["F", "4e", 0.4856, 0.2545, 0.5474]], "relaxed_in": "r²SCAN", "starting_structure": "a guess, made by putting other elements into another crystal's structure, and relaxing or resizing it with learned potentials"}, "ground_state": {"method": "r²SCAN", "program": "dft", "energy_above_hull_meV_per_atom": 0, "magnetic_order": "none"}, "notes_on_the_results": {"notes": ["Every transition is moved up by 1.57 eV, which makes the least direct gap 3.81 eV, as in HSE06. That is also its band gap.", "The transition across r²SCAN's least direct gap, at a point near k = (0.5, 0.46, 0.01), is forbidden or nearly so: its Kane energy 2|p|²/m is under 0.01 eV. No transition at that point up to 3.0 eV higher has a mean Kane energy of 1 eV.", "Some polarisation reaches 1 per μm at 4.01 eV, and at 4.17 eV all of them do, a spread of 0.16 eV. The first polarisation lies at 39° from a and the last along b, 90° apart.", "Up to 11 eV, the mean ε₂, smoothed by 0.1 eV, has peaks of 0.62 at 4.5 eV, 0.64 at 5.1 eV and 4.7 at 8.8 eV.", "Spin–orbit coupling, which is left out, narrows the least direct gap by 0.15 eV, and may move the onsets by as much.", "The remaining notes are on the crystal's structure and ground state.", "The ground state's band edges weren't searched for again with spin–orbit coupling, so its gap with that may be too wide."]}, "run_times": {"this_property": ["HSE06 single point with band energies (36 atoms, 30 k-points, bands at 9 k-points): 51 s on 32 vCPUs (AMD EPYC).", "r²SCAN single point with independent-particle optics (36 atoms, 36 k-points, 18-point k-mesh for the optics, 282 bands, k·p interpolation between the k-points): 41 s on 16 vCPUs (AMD EPYC).", "r²SCAN single point with independent-particle optics (36 atoms, 36 k-points, 1 k-point for the optics, 70 empty bands): 19 s on 16 vCPUs (AMD EPYC).", "Together these used 43 vCPU-minutes."]}}